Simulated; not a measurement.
{"formula": "LiClO4", "space_group": "Pnma", "property": "relaxed structure and ground state", "method": {"name": "AM05", "program": "VASP 6.6.1", "in_general": "The crystal is relaxed with density functional theory in VASP, a plane-wave PAW code, using AM05, a GGA functional, with spin. DFT starts from a learned potential's guess (PET-MAD or PET-OMat) where that lies near the starting structure, and from the starting structure too where the guess goes far. A few collinear magnetic orders are tried wherever a moment survives, and the relaxation keeps the starting symmetry unless such an order lowers it. All this is at 0 K, for perfectly ordered crystals, without zero-point energy, spin–orbit coupling, a Hubbard U or long-range dispersion forces. VASP gives the energies, forces and stresses, and our own optimiser moves the atoms and the cell, with the stress corrected for the finite cutoff."}, "structure": {"cell": {"a": 8.73, "b": 7.05, "c": 4.952}, "sites": [["Li", "4a", 0, 0, 0], ["Cl", "4c", 0.1815, 0.25, 0.4547], ["O", "4c", 0.1244, 0.25, 0.7297], ["O", "4c", 0.3494, 0.25, 0.4557], ["O", "8d", 0.1299, 0.0805, 0.3168]], "relaxed_in": "AM05", "starting_structure": "a measured one from the Crystallography Open Database", "before_relaxation": {"space_group": "Pnma", "cell": {"a": 8.657, "b": 6.913, "c": 4.832}, "sites": [["Li", "4a", 0, 0, 0], ["Cl", "4c", 0.1826, 0.25, 0.4581], ["O", "4c", 0.129, 0.25, 0.7395], ["O", "4c", 0.3499, 0.25, 0.4533], ["O", "8d", 0.1291, 0.0793, 0.3211]]}}, "values": {"volume_Å3_per_atom": 12.7, "density_g_per_cm3": 2.32, "band_gap_eV": 6.02, "least_direct_gap_eV": 6.02, "magnetic_order": "none"}, "measured": ["Measured at an unlisted temperature: a = 8.657 Å, b = 6.913 Å and c = 4.832 Å (Wickleder, Zeitschrift für anorganische und allgemeine Chemie 629, 1466, 2003; COD 1536552). The relaxed volume is 5.4% larger. In the measured cell, the relaxed fractional coordinates put every atom within 0.07 Å of its measured place."], "notes_on_the_results": {"notes": ["Relaxed LiClO₄: space group Pnma, 24 atoms in the primitive cell, 12.70 Å³ per atom, 2.32 g/cm³", "Neighbours: Li has 6 O (2 at 2.02, 2 at 2.21 and 2 at 2.47 Å) [LiO₆ octahedron, uneven bonds, angles 75 to 105°]. Cl has 4 O (3 at 1.45 and 1 at 1.47 Å). O1 has 1 Cl at 1.45 Å and 2 Li at 2.47 Å. O2 has 1 Cl at 1.47 Å and 2 Li at 2.21 Å. O3 has 1 Cl at 1.45 Å and 1 Li at 2.02 Å. The shortest Li–Li distance is 3.53 Å.", "Elemental Cl couldn't be calculated in AM05, so there is no formation energy.", "Elemental O couldn't be calculated in AM05, so there is no formation energy.", "Magnetism: no moments survive from a start with parallel spins.", "Band gap (AM05): 6.02 eV, direct, at Γ. The valence bands are as high at a point near k = (0, 0.34, 0), to within 0.01 eV. Here k is in the reciprocal axes of the conventional cell."]}, "run_times": {"this_calculation": ["The learned potential PET-MAD, first guess at the structure, which DFT may not use (24 atoms): 15 s on 4 vCPUs (AMD EPYC).", "VASP, AM05 single point, 2 runs (24 atoms): 14 min (24 k-points, spin-polarised, light settings) and 19 min (72 k-points) on 32 vCPUs.", "The learned potential PET-OMat, finite-difference Hessian to precondition DFT's relaxation (24 atoms): 8 s on 4 vCPUs (Intel Xeon).", "VASP, AM05 relaxation (24 atoms, 24 k-points, 5 steps): 2.8 min on 32 vCPUs (AMD EPYC).", "VASP, AM05 single point with band energies (24 atoms, 36 k-points, bands at 87 k-points): 6.9 min on 32 vCPUs (Intel Xeon).", "Together these used 23 vCPU-hours."]}}